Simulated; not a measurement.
{"formula": "Fe0.25Rh0.75Ga3", "space_group": "P4_2/mnm", "property": "random alloy", "of": {"alloy": "Fe1-xRhxGa3", "x": 0.75}, "method": {"name": "r²SCAN on a special quasirandom cell of 64 atoms, at 0 K and without the entropy of mixing", "program": "The DFT code, and icet 4.0 for the arrangement", "known_error": "We have no test on such alloys, and in our tests on eight alloys of two metals, the mixing energy missed the measured or fitted one by 17 meV per atom on average, and by 48 in Cu–Au."}, "notes": ["In our tests on metals, r²SCAN made strong magnets' moments 14% too large on average, and gave moments to many that have no magnetic order, which can also shift a mixing energy.", "The cell holds only 4 Fe atoms, so it is a rough stand-in for a random alloy.", "r²SCAN puts the magnetic metals Cr, Fe and Co too low in energy beside many of their compounds, so one that has been made can seem unstable, most of all where that element is among its competing phases. In our tests, the formation energies of CoSb, Co₂P, Zr₂Co, HfCo₂, FeGe, FeSi and Cr₃Si lay about 0.1 to 0.2 eV per atom above measured ones, but those of Pt's alloys with Cr or Fe (CrPt₃, FePt, FePt₃ and Fe₃Pt) lay about as far below."], "caution": "Some of these results are doubtful; see the notes after them.", "structure": {"cell": {"a": 6.408, "c": 6.585}, "sites": [[{"Fe": 0.25, "Rh": 0.75}, "4f", 0.1597, 0.1597, 0], ["Ga", "4c", 0, 0.5, 0], ["Ga", "8j", 0.3516, 0.3516, 0.2562]], "relaxed_in": "r²SCAN", "starting_structure": "one between the relaxed FeGa3 and RhGa3, both begun in the structure of FeGa3, which is a measured one from the Crystallography Open Database"}, "values": {"mixing_energy_meV_per_atom": -6.4, "interaction_parameter_eV_per_shared_site": -0.136, "formation_energy_eV_per_atom": -0.356, "net_spin_moment_μB_per_atom": 0.06, "mean_sizes_of_spin_moments_in_atomic_spheres_μB": {"Fe": 1.12}, "density_g_per_cm3": 7.38, "volume_Å3_per_atom": 16.9, "volume_above_vegards_law_percent": 0.4}, "ground_state": {"method": "r²SCAN", "program": "dft", "energy_above_hull_meV_per_atom": 6}, "notes_on_the_results": {"notes": ["The cell has no gap in r²SCAN, so HSE06 wasn't run.", "Among measured and predicted phases the hull is of RhGa3 (Cmcm) and FeGa3 (P4_2/mnm), and lies 12 meV per atom below the end members in this structure, from which the mixing energy is taken.", "The mixing energy takes the end members on the cell's own k-points, and would be −6.3 meV per atom with them on their usual meshes. In our tests on small cells of metals, the k-points left errors of up to 4 meV per atom in the mixing energy.", "Neither end member was found to have moments, and the cell was started with parallel spins on Rh. Another cell, which was started without spin, gave a mixing energy of −0.4 meV per atom, at x = 0.75. No other start was tried, so a lower state may exist.", "The structure is the supercell's average, in FeGa3's symmetry, and the atoms lie up to 0.31 Å from its sites. A learned potential took the relaxation's first steps, and DFT finished it.", "The formation energy is relative to fcc Rh, ferromagnetic bcc Fe and α-Ga."]}, "run_times": {"this_property": ["r²SCAN single point, 3 runs (16 atoms): from 12 s (150 k-points) to 21 s (256 k-points) on 4 vCPUs, summing to 52 s.", "r²SCAN relaxation (16 atoms, 5×5×5 k-mesh, 5 steps): 8 s on 16 vCPUs (Intel Xeon).", "r²SCAN single point with band energies (16 atoms, 5×5×5 k-mesh, bands at 59 k-points): 10 s on 16 vCPUs (AMD EPYC).", "r²SCAN single point with band energies, 2 runs (16 atoms, 5×5×5 k-mesh): 12 s (bands at 6 k-points) and 13 s (bands at 10 k-points) on 4 vCPUs (AMD EPYC).", "The learned potential PET-MAD, first guess at the structure, which DFT may not use (16 atoms): 9 s on 4 vCPUs (AMD EPYC).", "r²SCAN single point, 8 runs (16 atoms): from 20 s (128 k-points, light settings) to 2.5 min (384 k-points) on 4 vCPUs (Intel Xeon), summing to 11 min.", "r²SCAN single point, 2 runs (64 atoms, 96 k-points): 11 min and 30 min (spin-polarised) on 16 vCPUs (Intel Xeon).", "r²SCAN relaxation, 3 runs: from 24 s (16 atoms, 128 k-points, 7 steps) to 7.7 min (64 atoms, 48 k-points, 7 steps) on 16 vCPUs (Intel Xeon), summing to 16 min.", "r²SCAN single point with band energies, 2 runs (16 atoms, 144 k-points): 11 s (bands at 98 k-points) and 21 s (bands at 271 k-points) on 16 vCPUs (Intel Xeon).", "r²SCAN single point with band energies, 2 runs (16 atoms, 144 k-points): 30 s (bands at 22 k-points) and 45 s (bands at 20 k-points) on 4 vCPUs (Intel Xeon).", "The learned potential PET-OMat, relaxations of the shaken end members, with the choice of their supercell (64 atoms): 22 s on 4 vCPUs (AMD EPYC).", "icet and the learned potential PET-OMat, search for a special quasirandom structure, and its relaxation to start DFT from (64 atoms): 26 s on 4 vCPUs (AMD EPYC).", "r²SCAN relaxation, unconverged (64 atoms, 48 k-points, spin-polarised, 6 steps): 17 min on 16 vCPUs (Intel Xeon).", "Together these used 21 vCPU-hours.", "Its runs, timed or not, include those on its pure end members."]}}